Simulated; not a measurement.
{"subject": "Segregation of P in place of Al to the Σ9 (221)[1-10] symmetric tilt boundary of NiAl (CsCl type)", "series": ["Guests in place of Al at the Σ9 (221)[1-10] symmetric tilt boundary of NiAl (CsCl type), in which the guest changes", "P in place of Al at the grain boundaries of NiAl (CsCl type), in which the boundary changes"], "method": "Plane-wave PAW r²SCAN, at a cutoff of 480 eV, with no spin–orbit coupling, zero-point energy or entropy. The periodic cell has 168 sites and one guest for every 0.74 nm² of the boundary, 8.6 Å from its images. Its size is fixed, and its second boundary, whose atoms are held, is 13.9 Å away. The learned potential PET-MAD proposed forms at the boundary from 54 starts. r²SCAN relaxed 7 of those forms, mostly the likeliest to be lowest. The perfect crystal, in a cell of 128 sites, was searched likewise. Throughout, the perfect crystal included, the guest replaces one Al atom. It may prefer another sort of site, which isn't compared here. A guest beside a vacancy wasn't tried, and a large one may lie lower there. Relaxations ran to 0.015 eV/Å, looser than the program's default, on 5 k-points with a Gaussian smearing of 0.25 eV. Each energy is a single point on 30 k-points, at a smearing of 0.15 eV, with a search for lower electronic states, extrapolated to no smearing. In those the program solves a few k-points and interpolates to the rest, which isn't its default, and the search's trials take a coarser mesh. The other cells' meshes are about as dense. The other methods are such single points on r²SCAN's lowest structures, scaled to their own volume of NiAl: PBEsol (360 eV, lengths × 0.9993) and RPBE (360 eV, lengths × 1.0186). Neighbours are an element's atoms up to 1.25 times as far as its nearest. A Bader charge is left out where the program warned that the basins are ill-defined. A segregation energy is a form's energy less that of the guest's lowest form in the perfect crystal, so a negative one means that the boundary binds it. Whether the guest would dissolve or precipitate isn't tested.", "known_errors": "In our tests on 6 cases in conducting compounds, twice the area moved the lowest segregation energy by 0.03 eV on average (3% of the mean size, and at most 0.05 eV), and the change in the work of separation by 0.02 eV on average (2% of the mean size, and at most 0.03 eV). Harder searches on other potentials found a form over 0.05 eV lower, in the bulk or at the boundary, in 1 of 20 random cases, and on the faces in 1 of 20. The wider cells were of NiAl, RuAl and TiN, the searches were in those, ZrN and TaN, and neither had a silicide or an antisite.", "lab_check": "Too few measurements could be compared to pass or fail our segregation energies in conducting compounds. Against the only one, a loosely measured free energy in NiAl, r²SCAN bound the guest too strongly, by 438% of the measured size.", "clean_boundary": {"method": "r²SCAN", "crystal": "CsCl type", "sigma": 9, "disorientation_deg": 38.94, "energy_J_m2": 1.198, "excess_volume_A": 0.5, "roomiest_hole_radius_A": 2.11, "roomiest_hole_radius_in_the_bulk_A": 1.6, "repeat_in_coincidence_cells": 1, "found_by": "A search of 5,180 trials on interatomic potentials, ranked by the learned PET-MAD, varied the grains' slide, the boundary's number of atoms and its repeat, at the crystal's composition. r²SCAN relaxed the lowest candidates, and this is the lowest of those that ended soundly, or the simplest that ties with it. Another form lies within 3% of its energy."}, "in_the_perfect_crystal": [{"form": "in place of Al", "r²SCAN": {"site_without_the_guest": {"neighbours": "8 Ni at a mean 2.48 Å and 6 Al at a mean 2.86 Å", "Voronoi_volume_A3": 11.7}, "guest_to_neighbours_A": {"Ni": [2.36, 2.36, 2.36, 2.36, 2.36, 2.36, 2.36, 2.36], "Al": [2.93, 2.93, 2.93, 2.93, 2.93, 2.93]}, "guest_Voronoi_volume_A3": 10.6, "largest_move_of_the_host_A": 0.12, "guest_Bader_charge_e": -0.57}}], "at_the_boundary": [{"form": "in place of Al, 0.2 Å from the plane", "such_places_per_nm2": 4.06, "r²SCAN": {"site_without_the_guest": {"neighbours": "6 Ni at a mean 2.44 Å and 6 Al at a mean 2.83 Å", "Voronoi_volume_A3": 12.9}, "guest_to_neighbours_A": {"Ni": [2.21, 2.25, 2.25, 2.29, 2.52, 2.52], "Al": [2.56, 2.8, 2.86, 2.86, 3.01, 3.01]}, "guest_Voronoi_volume_A3": 11.9, "largest_move_of_the_host_A": 0.17, "guest_Bader_charge_e": -0.85, "segregation_energy_eV": -1.03}}, {"form": "in place of Al, 2.3 Å from the plane", "such_places_per_nm2": 4.06, "r²SCAN": {"site_without_the_guest": {"neighbours": "7 Ni at a mean 2.50 Å and 6 Al at a mean 2.87 Å", "Voronoi_volume_A3": 12.8}, "guest_to_neighbours_A": {"Ni": [2.23, 2.26, 2.31, 2.31, 2.43, 2.43], "Al": [2.62, 2.72, 2.72, 3.0]}, "guest_Voronoi_volume_A3": 11.8, "largest_move_of_the_host_A": 0.14, "guest_Bader_charge_e": -0.8, "segregation_energy_eV": -0.86}}, {"form": "in place of Al, 2.2 Å from the plane", "such_places_per_nm2": 4.06, "r²SCAN": {"site_without_the_guest": {"neighbours": "7 Ni at a mean 2.50 Å and 6 Al at a mean 2.87 Å", "Voronoi_volume_A3": 12.9}, "guest_to_neighbours_A": {"Ni": [2.23, 2.25, 2.25, 2.25, 2.36, 2.37], "Al": [2.72, 2.72, 2.88, 2.97, 3.22, 3.22]}, "guest_Voronoi_volume_A3": 11.7, "largest_move_of_the_host_A": 0.2, "guest_Bader_charge_e": -0.63, "segregation_energy_eV": -0.72}}, {"form": "in place of Al, 0.3 Å from the plane (the roomiest site)", "such_places_per_nm2": 4.06, "r²SCAN": {"site_without_the_guest": {"neighbours": "6 Ni at a mean 2.53 Å and 7 Al at a mean 2.96 Å", "Voronoi_volume_A3": 14.5}, "guest_off_that_site_A": 0.47, "guest_to_neighbours_A": {"Ni": [2.22, 2.24, 2.31, 2.34, 2.37], "Al": [2.74, 2.74, 2.76, 2.83, 3.28, 3.29, 3.33]}, "guest_Voronoi_volume_A3": 13.3, "largest_move_of_the_host_A": 0.24, "guest_Bader_charge_e": -0.75, "segregation_energy_eV": -0.68}}, {"form": "in place of Al, 0.3 Å from the plane", "such_places_per_nm2": 4.06, "r²SCAN": {"site_without_the_guest": {"neighbours": "6 Ni at a mean 2.53 Å and 7 Al at a mean 2.92 Å", "Voronoi_volume_A3": 14.2}, "guest_to_neighbours_A": {"Ni": [2.29, 2.29, 2.39, 2.41, 2.41, 2.42], "Al": [2.76, 2.76, 3.07, 3.07, 3.14, 3.14, 3.16]}, "guest_Voronoi_volume_A3": 13.1, "largest_move_of_the_host_A": 0.38, "guest_Bader_charge_e": -0.63, "segregation_energy_eV": -0.59}}, {"form": "in place of Al, 2.7 Å from the plane", "such_places_per_nm2": 4.06, "r²SCAN": {"site_without_the_guest": {"neighbours": "9 Ni at a mean 2.59 Å and 7 Al at a mean 3.17 Å", "Voronoi_volume_A3": 13.5}, "guest_off_that_site_A": 0.35, "guest_to_neighbours_A": {"Ni": [2.34, 2.35, 2.35, 2.36, 2.4, 2.47, 2.47], "Al": [2.86, 2.88, 3.16, 3.43, 3.43, 3.48, 3.49]}, "guest_Voronoi_volume_A3": 12.7, "largest_move_of_the_host_A": 0.2, "guest_Bader_charge_e": -0.51, "segregation_energy_eV": -0.2}}, {"form": "in place of Al, 3.0 Å from the plane (the tightest site)", "such_places_per_nm2": 4.06, "r²SCAN": {"site_without_the_guest": {"neighbours": "9 Ni at a mean 2.57 Å and 5 Al at a mean 2.89 Å", "Voronoi_volume_A3": 12.6}, "guest_to_neighbours_A": {"Ni": [2.32, 2.32, 2.38, 2.39, 2.39, 2.49, 2.49, 2.87], "Al": [2.57, 2.95, 3.05]}, "guest_Voronoi_volume_A3": 11.9, "largest_move_of_the_host_A": 0.23, "segregation_energy_eV": -0.04}}], "lowest_form": {"segregation_energy_eV": {"r²SCAN": -1.03, "PBEsol": -0.91, "RPBE": -0.93}, "agreement": "The methods agree on the sign. In r²SCAN, PBEsol and RPBE the boundary binds the guest. They span 0.12 eV, or 12% of the largest."}, "cohesion": {"method": "The cell is parted at a weak cut, though not the weakest, by 13 Å of vacuum, with a dipole correction, and relaxed. The change in the work of separation is the guest's energy on the faces less that in its lowest form at the boundary (Rice and Wang's measure), so a positive one strengthens it and a negative one embrittles it. This is ideal brittle parting, with no plasticity, and it matters only as far as the guest gathers there. r²SCAN relaxed 3 of the potential's forms on the faces.", "lab_check": "Too few measurements could be compared to pass or fail our changes to cohesion in conducting compounds. r²SCAN had the right sign for 0 of 2 guests that mechanical tests find to strengthen NiAl's boundaries, or for 2 of 2 with the guest left where the cut finds it. No other compound was checked.", "with_the_guest_in_its_lowest_form_on_or_just_under_either_face": {"form": "in place of Al, 0.8 Å beneath the outermost plane of a face that ends in Ni, though open to the vacuum", "r²SCAN": {"site_without_the_guest": {"neighbours": "6 Ni at a mean 2.38 Å and 5 Al at a mean 2.90 Å", "Voronoi_volume_A3": 14.6}, "guest_off_that_site_A": 0.63, "guest_to_neighbours_A": {"Ni": [2.18, 2.18, 2.18, 2.23, 2.56, 2.56], "Al": [2.51, 2.51]}, "largest_move_of_the_host_A": 1.75, "guest_Bader_charge_e": -0.86, "change_in_work_function_eV": -0.03, "segregation_energy_eV": -2.24}, "change_in_work_of_separation_eV_per_guest": {"r²SCAN": -1.21, "PBEsol": -1.05, "RPBE": -0.99}, "at_this_coverage": {"r²SCAN": {"J_m2": -0.26, "percent_of_the_clean_work": -6.5}}, "agreement": "The methods agree on the sign. In r²SCAN, PBEsol and RPBE it lowers the work of this parting, which may not be the easiest. They span 0.22 eV, or 18% of the largest."}, "with_the_guest_left_where_that_cut_finds_it": "the same form"}, "structure": {"about": "The lowest form at the boundary, relaxed in r²SCAN, in Å, from the guest outwards. The boundary is normal to z.", "cell": [[6.075, 6.075, 0.0], [-6.075, 6.075, 0.0], [0.0, 0.0, 27.729]], "atoms": "P 0.00 0.00 0.00; Ni 0.00 -1.76 1.35; Ni 1.91 0.32 -1.13; Ni -1.91 0.32 -1.13; Ni 0.00 1.95 -1.21; Ni -2.02 -0.15 1.50; Ni 2.02 -0.15 1.50; Al 0.00 0.84 2.41; Al 0.00 -0.30 -2.78; Al 2.03 -2.01 -0.13; Al -2.03 -2.01 -0.13; Al 2.10 2.09 0.50; Al -2.11 2.09 0.50; Al 0.00 -3.08 -2.07; Ni -2.05 -1.74 -2.60; Ni 2.05 -1.74 -2.60; Ni 0.00 -1.27 3.78; Al 4.04 -0.06 -0.07; Al -4.04 -0.06 -0.07; Al 0.00 -4.02 0.47; Al 0.00 4.09 -0.08; Ni -2.02 2.17 2.91; Ni 2.03 2.17 2.91; Al 2.00 3.01 -2.05; Al -2.00 3.01 -2.05; Ni -2.03 0.95 -3.50; Ni 2.04 0.95 -3.50; Al -2.02 -2.44 2.91; Al 2.03 -2.44 2.91; Al 0.00 2.31 -3.87; Al -2.02 0.11 4.17; Al 2.02 0.11 4.17; Ni 4.04 -1.81 1.47; Ni -4.04 -1.81 1.47; Al 0.00 3.64 2.93; Ni 4.02 1.95 -1.38; Ni -4.02 1.95 -1.38; Al -4.05 0.78 2.45; Al 4.05 0.78 2.45; Ni 0.00 -3.89 2.88; Al -4.06 -0.27 -2.80; Al 4.06 -0.27 -2.80; Ni 0.00 1.55 4.70; Ni 0.00 -2.31 -4.38; Ni 0.00 4.32 -2.57; Ni 0.00 0.34 -5.30; Al -2.03 -1.01 -4.90; Al 2.03 -1.01 -4.90; Ni -4.06 -1.29 3.85; Ni 4.06 -1.29 3.84; Al -2.03 -3.73 -3.91; Al 2.03 -3.73 -3.91; Ni 0.00 -5.72 -1.23; Ni -2.01 3.75 -4.37; Al 0.00 -3.22 5.19; Ni 2.02 3.75 -4.37; Ni 0.00 5.92 1.53; Al 0.00 -0.52 6.11; Ni 0.00 -5.08 -3.54; Ni -2.02 -1.87 5.60; Ni 2.03 -1.87 5.60; Al -2.02 2.84 5.21; Al 2.02 2.84 5.21; Ni -4.05 1.56 4.69; Ni 4.05 1.56 4.69; Al -2.02 1.70 -5.83; Al 2.02 1.70 -5.83; Ni -4.05 0.35 -5.32; Ni 4.06 0.35 -5.32; Ni -2.02 0.81 6.58; Ni 2.02 0.81 6.58; Ni 0.00 3.04 -6.26; Al 0.00 -1.67 -6.77; Ni 0.00 4.20 5.61; Al 0.00 5.07 -4.88; Ni -2.03 -3.03 -6.29; Ni 2.03 -3.03 -6.29; Al 0.00 -5.96 4.18; Al 0.00 -4.36 -5.85; Al -4.05 -0.51 6.13; Al 4.05 -0.51 6.13; Al 0.00 2.17 7.08; Ni -2.02 -0.32 -7.27; Ni 2.03 -0.32 -7.27; Al 0.00 1.02 -7.72; Ni 0.00 -2.55 7.56; Al -4.05 -1.68 -6.77; Al 4.06 -1.68 -6.77; Al -2.03 -3.90 7.08; Al 2.03 -3.90 7.08; Al -2.02 -1.22 8.01; Al 2.03 -1.22 8.01; Ni 0.00 -5.25 6.57; Ni 0.00 0.13 8.53; Ni -2.02 3.52 7.57; Ni 2.02 3.52 7.57; Al -4.05 1.02 -7.73; Al 4.05 1.02 -7.73; Ni -2.02 2.38 -8.24; Ni 2.03 2.38 -8.24; Ni 0.00 -3.69 -8.25; Al -2.02 -2.33 -8.65; Al 2.03 -2.33 -8.65; Ni 0.00 -1.04 -9.15; Ni 0.00 5.76 -7.26; Al -2.02 1.48 8.96; Al 2.02 1.48 8.96; Al 0.00 4.86 8.01; Al 0.00 3.74 -8.64; Ni -4.05 0.14 8.54; Ni 4.05 0.14 8.54; Ni 0.00 2.80 9.48; Al -2.02 0.41 -9.68; Al 2.03 0.41 -9.68; Al 0.00 -4.59 8.96; Ni -4.05 -1.05 -9.15; Ni 4.05 -1.05 -9.15; Al 0.00 -1.87 9.95; Ni 0.00 1.81 -10.02; Ni -2.03 -3.28 9.47; Ni 2.03 -3.28 9.47; Ni -2.02 -0.51 10.33; Ni 2.02 -0.51 10.33; Al -4.05 -1.86 9.95; Al 4.05 -1.86 9.95; Ni -4.05 1.81 -10.03; Ni 4.06 1.81 -10.03; Al 0.00 0.75 11.06; Al 0.00 -5.67 -9.67; Ni -2.02 -1.64 -10.95; Ni 2.03 -1.64 -10.95; Al 0.00 -3.11 -10.94; Al 0.00 -0.26 -11.40; Al -2.02 2.96 -10.94; Al 2.03 2.96 -10.94; Ni -2.02 2.21 11.27; Ni 2.02 2.21 11.27; Ni 0.00 5.58 10.33; Al -4.05 0.75 11.06; Al 4.05 0.75 11.06; Ni 0.00 4.43 -10.94; Ni 0.00 -3.87 11.27; Al -4.05 -0.27 -11.40; Al 4.05 -0.27 -11.40; Al -2.02 -2.55 11.81; Al 2.03 -2.55 11.81; Al 0.00 3.53 11.81; Ni -2.02 0.68 -12.34; Ni 2.03 0.68 -12.34; Ni 0.00 -1.47 12.48; Ni 0.00 2.34 -12.40; Ni -2.02 0.13 12.65; Ni 2.03 0.13 12.65; Ni -2.02 -3.73 -12.40; Ni 2.03 -3.73 -12.40; Ni -4.05 -1.47 12.48; Ni 4.05 -1.47 12.48; Ni 0.00 -5.40 -12.34; Al -2.02 -1.55 -13.38; Al 2.03 -1.55 -13.38; Al 0.00 0.56 13.80; Ni 0.00 -5.95 12.65; Al 0.00 4.53 -13.38; Al -2.02 2.50 13.76; Al 2.03 2.50 13.76; Al 0.00 -3.57 13.76; Al -4.05 0.56 13.80; Al 4.05 0.56 13.80"}, "run_times": ["relaxations with the learned potential PET-MAD, which propose the guest's sites, 3 runs (128 to 168 atoms): 53 to 237 s each on 16 vCPUs (AMD EPYC, Intel Xeon).", "r²SCAN relaxation, 11 runs (128 to 168 atoms): 86 to 836 s each on 8 vCPUs (AMD EPYC, Intel Xeon).", "r²SCAN single point, with a search for lower electronic states, in the DFT code (128 atoms): 30 s on one H200.", "r²SCAN single point, with a search for lower electronic states, in the DFT code, 10 runs (128 to 168 atoms): 319 to 1,734 s each on 16 vCPUs (AMD EPYC, Intel Xeon).", "PBEsol stresses of the perfect crystal, for its lattice, in the DFT code (2 atoms): 5 s on 16 vCPUs (AMD EPYC).", "PBEsol single point, with a search for lower electronic states, in the DFT code, 3 runs (128 to 168 atoms): 17 to 27 s each on one H200.", "PBEsol single point, with a search for lower electronic states, in the DFT code, 2 runs (128 to 168 atoms): 56 to 404 s each on 16 vCPUs (AMD EPYC).", "RPBE stresses of the perfect crystal, for its lattice, in the DFT code (2 atoms): 7 s on 16 vCPUs (AMD EPYC).", "RPBE single point, with a search for lower electronic states, in the DFT code, 2 runs (128 to 168 atoms): 20 to 24 s each on one H200.", "RPBE single point, with a search for lower electronic states, in the DFT code, 2 runs (128 to 168 atoms): 88 to 634 s each on 16 vCPUs (AMD EPYC).", "r²SCAN relaxation (168 atoms): 17 s on one H200.", "r²SCAN relaxation, 4 runs (168 atoms): 166 to 873 s each on 16 vCPUs (AMD EPYC, Intel Xeon).", "r²SCAN single point, with a search for lower electronic states, in the DFT code (168 atoms): 75 s on one H100.", "PBEsol single point, with a search for lower electronic states, in the DFT code (168 atoms): 27 s on one H100.", "RPBE single point, with a search for lower electronic states, in the DFT code, 2 runs (168 atoms): 28 s each on one H100."]}